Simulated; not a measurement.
{"formula": "Hf6CuSn2", "space_group": "P-62m", "property": "Bader charges", "method": {"name": "r²SCAN, with Bader's analysis of the density", "program": "our DFT code", "known_error": "In our tests on over 100 crystals, our DFT code's and VASP's mean charges of an element differed by 0.01 e in the median, and by about 0.3 e at most, in perchlorates, where our DFT code's match a calculation with all the electrons."}, "notes": ["A Bader charge is not an oxidation state: in a salt it's usually smaller, and in an alloy it also counts how the atoms share the space.", "Our own script averages the atoms' charges, and gives any maximum of the density on a bond between two like atoms of a non-metal or metalloid to those atoms.", "Electrons between the atoms, as in an electride, count as an atom's unless the density has a maximum there.", "The values leave out spin–orbit coupling."], "structure": {"cell": {"a": 7.734, "c": 3.631}, "sites": [["Hf", "3f", 0.3959, 0, 0], ["Hf", "3g", 0.7547, 0, 0.5], ["Cu", "1a", 0, 0, 0], ["Sn", "2d", "1/3", "2/3", 0.5]], "relaxed_in": "r²SCAN", "starting_structure": "a calculated one from the Alexandria database"}, "values": {"mean_charges_e": {"Hf": 0.93, "Cu": -2.04, "Sn": -1.78}, "mean_basin_volumes_Å3": {"Hf": 18.3, "Cu": 20.7, "Sn": 28.9}}, "ground_state": {"method": "r²SCAN", "program": "our DFT code", "energy_above_hull_meV_per_atom": 0, "magnetic_order": "none"}, "run_times": {"this_property": ["Our DFT code, r²SCAN single point with Bader charges (9 atoms, 686 k-points): 66 s on 4 vCPUs (AMD EPYC)."]}}